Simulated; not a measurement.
{"formula": "Ca6Ir2Au", "space_group": "Immm", "property": "electric field gradients and quadrupole couplings", "method": {"name": "r²SCAN", "program": "dft", "known_error": "These runs use the DFT code's usual PAW data, as the ground state did."}, "notes": ["The gradients are for atoms at rest. Vzz is the tensor's principal value of largest size. A coupling is the size of eQVzz/h, for the isotope's tabulated quadrupole moment Q (Stone, IAEA, INDC(NDS)-0833, 2021). A site's number counts its element's sites in the structure's order.", "Spin–orbit coupling is left out, which can move the gradients at and beside Ir and Au. In our tests it moved some heavy elements' by next to nothing, and Bi's in Bi₂Se₃ by over half.", "The gradients are those of the magnetic state, whose order, uneven filling of the orbitals or slight distortion can give a site a gradient or an asymmetry that the structure's symmetry forbids. Where it makes a site's atoms differ, the largest is given. An NQR line leaves out the hyperfine field of that order, which would split it."], "caution": "The crystal's structure or ground state is in some doubt; see the notes after the results.", "values": {"sites": {"Ca1": {"Vzz_1e21_V_per_m2": 1.45, "asymmetry": 0.44, "isotope": "43Ca", "quadrupole_coupling_size_MHz": 1.43, "highest_NQR_line_MHz": 0.301}, "Ca2": {"Vzz_1e21_V_per_m2": 3.05, "asymmetry": 0.39, "isotope": "43Ca", "quadrupole_coupling_size_MHz": 3.01, "highest_NQR_line_MHz": 0.635}, "Ca3": {"Vzz_1e21_V_per_m2": -4.32, "asymmetry": 0.06, "isotope": "43Ca", "quadrupole_coupling_size_MHz": 4.26, "highest_NQR_line_MHz": 0.912}, "Ir1": {"Vzz_1e21_V_per_m2": -23.7, "asymmetry": 0.21, "isotope": "191Ir", "quadrupole_coupling_size_MHz": 468, "highest_NQR_line_MHz": 236}, "Ir2": {"Vzz_1e21_V_per_m2": -7.2, "asymmetry": 0.53, "isotope": "191Ir", "quadrupole_coupling_size_MHz": 142, "highest_NQR_line_MHz": 74.3}, "Au1": {"Vzz_1e21_V_per_m2": -43.3, "asymmetry": 0.07, "Vzz_axis": "along a (towards a neighbouring Ir)", "isotope": "197Au", "quadrupole_coupling_size_MHz": 573, "highest_NQR_line_MHz": 287}, "Au2": {"Vzz_1e21_V_per_m2": -12.0, "asymmetry": 0.62, "Vzz_axis": "along b", "isotope": "197Au", "quadrupole_coupling_size_MHz": 159, "highest_NQR_line_MHz": 84.3}}}, "structure": {"cell": {"a": 9.476, "b": 9.618, "c": 10.692}, "sites": [["Ca", "8l", 0, 0.1731, 0.158], ["Ca", "8m", 0.3022, 0, 0.2494], ["Ca", "8n", 0.3219, 0.282, 0], ["Ir", "4e", 0.198, 0, 0], ["Ir", "4i", 0, 0, 0.3802], ["Au", "2b", 0, 0.5, 0.5], ["Au", "2d", 0.5, 0, 0.5]], "relaxed_in": "r²SCAN", "starting_structure": "a calculated one from the Alexandria database"}, "ground_state": {"method": "r²SCAN", "program": "dft", "energy_above_hull_meV_per_atom": 48, "magnetic_order": "ferromagnetic"}, "notes_on_the_results": {"notes": ["By Löwdin's projections in the DFT code, Au1's d orbitals hold 9.67 electrons, and dxy + dx²−y² − (dxz + dyz)/2 − dz² is +0.06, with z along the axis of Vzz; Au2's d orbitals hold 9.72 electrons, and dxy + dx²−y² − (dxz + dyz)/2 − dz² is 0.00, with z along the axis of Vzz. These counts move charge from anions to cations, so they compare only between sites with like neighbours, and to about 0.03 electron. A positive imbalance makes Vzz more positive, but uneven p orbitals, which aren't counted, often outweigh it.", "The gradient at Au1 and Au2 is less sure than the known error says. Those of linear gold(I) were 11 to 38% too small, and those of square-planar gold(III) up to 1.9 mm/s off, most of all where the measured one is near zero.", "The gradient at Ir1 and Ir2 is less sure than the known error says.", "At Ca1, Ca2, Ca3, Ir1 and Ir2, a coarser mesh of k-points may change the gradient by up to a quarter, or by 0.04 × 10²¹ V/m² where it is small.", "The remaining notes are on the crystal's structure and ground state.", "DFT often gives a metal weak moments that the real one lacks, so this one's may not be real."]}, "run_times": {"this_property": ["r²SCAN single point with electric field gradients (18 atoms, 384 k-points, spin-polarised): 4.6 min on 16 vCPUs (Intel Xeon).", "r²SCAN single point with electric field gradients on a coarser k-mesh as a check (18 atoms, 192 k-points, spin-polarised): 2.2 min on 16 vCPUs (Intel Xeon).", "r²SCAN single point, 2 runs (18 atoms, 192 k-points, spin-polarised): 1.8 to 3.0 min each on 16 vCPUs (Intel Xeon).", "Together these used 3.1 vCPU-hours."]}}